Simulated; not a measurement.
{"formula": "SrBiGaO4", "space_group": "Cmcm", "property": "refractive index and optical absorption", "method": {"name": "r²SCAN with spin–orbit coupling, by independent particles, with the shift that would give HSE06's gap without the coupling, and without excitons, local fields or phonons", "program": "dft", "known_error": "In our tests it missed 15 measured gaps of compounds of Tl, Pb or Bi by 0.4 eV on average, mostly too low, and eight refractive indices were 4% too high."}, "notes": ["Each transition is smeared by 0.1 eV, which limits how well an onset is placed.", "The remaining notes are on the crystal's structure and ground state.", "With spin–orbit coupling a gap in r²SCAN is usually too narrow, so it needn't be nearer the real one than the gap without."], "values": {"refractive_index_at_long_wavelengths": 2.06, "electronic_permittivity": 4.26, "refractive_index_at_589_nm": 2.16, "refractive_index_at_589_nm_by_polarisation": {"along a": 2.05, "along b": 2.13, "along c": 2.28}, "birefringence_at_long_wavelengths": 0.189, "birefringence_at_589_nm": 0.231, "abbe_number": 14, "onset_of_direct_absorption_at_1_per_μm_eV": 3.28, "onset_above_band_gap_eV": 0.7, "onset_of_direct_absorption_at_10_per_μm_eV": 3.51, "direct_absorption_at_589_nm_per_μm": 0, "efficiency_of_an_ideal_solar_cell_0.5_μm_thick_by_direct_absorption_percent": 1.9}, "structure": {"cell": {"a": 6.179, "b": 9.577, "c": 7.538}, "sites": [["Sr", "4a", 0, 0, 0], ["Bi", "4c", 0, 0.3252, 0.25], ["Ga", "4c", 0, 0.6396, 0.25], ["O", "8f", 0, 0.2622, 0.5464], ["O", "8g", 0.2205, 0.4983, 0.25]], "relaxed_in": "r²SCAN", "starting_structure": "a calculated one from the Alexandria database"}, "ground_state": {"method": "r²SCAN", "program": "dft", "energy_above_hull_meV_per_atom": 106, "magnetic_order": "none"}, "notes_on_the_results": {"notes": ["Every transition is moved up by 0.82 eV, which without the coupling would make the least direct gap 3.57 eV, as in HSE06. The coupling narrows r²SCAN's least direct gap by 0.36 eV, to 2.39 eV, which the shift makes 3.21 eV. It narrows r²SCAN's band gap by 0.36 eV, and the same change turns the 2.95 eV in HSE06 into 2.59 eV.", "The polarisations' onsets lie close together: their spread, from where one reaches 1 per μm to where all do, is 0.04 eV.", "Up to 10 eV, the mean ε₂, smoothed by 0.1 eV, has peaks of 3.4 at 4.8 eV, 4.0 at 6.4 eV and 3.0 at 9.4 eV.", "Sunlight (AM1.5G) offers 5.2 mA/cm² above the band gap of 2.59 eV, of which a film 500 nm thick on a mirror, with no reflection at its front, absorbs 0.9 by direct transitions. With only the radiative loss of a perfect absorber with that gap, a film's efficiency would be 1.9%. With so indirect a gap a real film also absorbs with a phonon's help, as silicon does, and could be far more efficient.", "Without the coupling, by the same functional and shift, absorption would reach 1 per μm at 3.73 eV, which is 0.78 eV above its band gap of 2.95 eV; the index at 589 nm would be 2.11; the Abbe number would be 18.3; a film's efficiency would be 0.4%.", "The remaining notes are on the crystal's structure and ground state.", "Without spin–orbit coupling, a wide gap in r²SCAN of an oxide of Bi is typically within about 10% of the measured edge of absorption."]}, "run_times": {"this_property": ["r²SCAN single point (14 atoms, 48 k-points): 8 s on 4 vCPUs (AMD EPYC).", "HSE06 single point with band energies (14 atoms, 48 k-points, bands at 4 k-points): 21 s on 16 vCPUs (AMD EPYC).", "r²SCAN+SOC single point with band energies (14 atoms, 48 k-points, with a search for the band edges over many further k-points): 9 s on 16 vCPUs (AMD EPYC).", "r²SCAN+SOC single point with independent-particle optics (14 atoms, 180 k-points, 4,860-point k-mesh for the optics, 238 bands): 13 min on 16 vCPUs (AMD EPYC).", "r²SCAN single point with independent-particle optics (14 atoms, 180 k-points, 4,860-point k-mesh for the optics, 119 bands): 80 s on 16 vCPUs (AMD EPYC).", "r²SCAN single point with independent-particle optics (14 atoms, 96 k-points, 48-point k-mesh for the optics, 119 bands, k·p interpolation between the k-points): 59 s on 4 vCPUs (AMD EPYC).", "Together these used 4.0 vCPU-hours."]}}